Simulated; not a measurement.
{"formula": "AgAuIn", "space_group": "I4mm", "property": "orbital make-up of the electronic states", "method": {"name": "r²SCAN, with Löwdin's projections of the states", "program": "our DFT code", "known_error": "In our tests on 61 crystals, our DFT code and VASP agreed within 0.05 eV on a centre and 1 point on a share nine times in ten, but another choice of orbitals often changes a share by 10 to 60% of itself, and typically moves a centre by 0.1 eV, or by 0.3 for an early metal's d and 0.7 for a metal's p."}, "notes": ["Our DFT code projects the states on free atoms' orbitals, made orthogonal by Löwdin's method, and our own script averages over energy, so counts and shares are approximate.", "A shell's centre is the mean energy of the middle 80% of its filled states, over all its element's atoms, and its marks are the means around their 10% and 90% points. Its count includes its share of the bonds, so a formally empty shell has one too.", "Energies are from the Fermi level, and states are counted down to −12 eV, or −17 for In 5s and In 5p. A shell may have gaps between its marks, so its centre is a mean and needn't be a level. Weight in a distant band can pull a mark far out, and the centre too.", "Densities of states are of both spins, and are converged to about 5%, except beside narrow peaks and in dips. Those at the Fermi level are averaged over about 0.1 eV, so beside a steep edge they take in its tail.", "The rest of the states lies in shells that aren't named, such as most elements' outer s, or in no orbital, as between the atoms. Most metals' empty p shells aren't projected on, so their neighbours' counts and shares take in part of that weight.", "These states are calculated without spin–orbit coupling, which would split Au 5d and In 5p."], "values": {"filled_shells": {"Ag 4d": {"electrons_per_atom": 9.8, "centre_eV": -5.05, "lower_mark_eV": -6.1, "upper_mark_eV": -3.7}, "Au 5d": {"electrons_per_atom": 9.7, "centre_eV": -4.7, "lower_mark_eV": -6.0, "upper_mark_eV": -3.5}, "In 5s": {"electrons_per_atom": 1.4, "centre_eV": -5.65, "lower_mark_eV": -8.6, "upper_mark_eV": -0.8}, "In 5p": {"electrons_per_atom": 2.3, "centre_eV": -3.72, "lower_mark_eV": -7.2, "upper_mark_eV": -0.6}}, "states_at_the_fermi_level_per_eV_per_atom": 0.28, "mean_states_per_eV_per_atom_in_ranges_from_the_fermi_level": {"−1.5 to 0 eV": 0.32, "−0.3 to 0 eV": 0.27, "0 to 0.3 eV": 0.29, "0 to 1.5 eV": 0.26}, "shares_at_the_fermi_level_percent": {"In 5p": 42, "In 5s": 17, "Au 5d": 8, "Ag 4d": 6, "the rest": 27}, "states_at_the_fermi_level_per_eV_per_atom_of_its_element": {"Ag 4d": 0.05, "Au 5d": 0.07, "In 5s": 0.14, "In 5p": 0.36}}, "structure": {"cell": {"a": 3.65, "c": 8.675}, "sites": [["Ag", "2a", 0, 0, 0], ["Au", "2a", 0, 0, 0.3364], ["In", "2a", 0, 0, 0.6699]], "relaxed_in": "r²SCAN", "starting_structure": "a calculated one from the Alexandria database"}, "ground_state": {"method": "r²SCAN", "program": "our DFT code", "energy_above_hull_meV_per_atom": 63, "magnetic_order": "none"}, "notes_on_the_results": {"notes": ["Within 1.5 eV of the Fermi level the density of states, per eV and atom and averaged over about 0.1 eV, is highest (0.34) at −0.85 eV. Within 1.5 eV of the Fermi level it is lowest (0.20) at the upper end of that range."]}, "run_times": {"this_property": ["Our DFT code, r²SCAN single point with density of states (3 atoms, 11×11×11 k-mesh, 20×20×20 k-mesh for the density of states): 64 s on 4 vCPUs (Intel Xeon)."]}}